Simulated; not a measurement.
{"formula": "MgSiAsP", "space_group": "Cc", "property": "doping limits", "method": {"name": "r²SCAN supercells of the charged native defects, at one k-point, corrected for their size, and set against HSE06's band edges", "program": "VASP 6.6.1, with our DFT code for the band edges and the permittivity, and pydefect 0.10.1 for the correction", "known_error": "Where two crystals' limits differed by 0.75 eV or more, the one with the lower value had reached the higher measured carrier density in 26 of 26 p-type pairs, mostly against three oxides, and 36 of 47 n-type ones, and in wide gaps the limits can be too hopeful by 0.7 eV or more."}, "notes": ["The limits are from vacancies of Mg, Si, As and P; interstitial Mg, Si, As and P; the antisites P on Mg, P on Si, As on Mg, As on Si, Mg on P, Mg on As, Si on Mg, Mg on Si, Si on P and Si on As. Net charges are in brackets, with any spin. With its electrons paired, each is taken at its usual charges, or, if it has none, at growing charges of both signs, up to one that is too great for it, and beyond 4 only as far as its ions' full charges lead. Unpaired electrons are tried where one of those states has a level for them. A listed state needn't be the defect's stable one anywhere in the gap, and at a high charge may include carriers that the host traps beside it. The supercell has 48 atoms, and its images lie 10.5 Å apart. There, at one mean-value k-point, away from Γ, VASP relaxed 121 defect structures with PBEsol, and then, with r²SCAN, each defect's best at each charge that it held. A relaxation stops, often at its first step in the second functional, once it is predicted to gain under 4 meV more in the first or 8 meV in the second, and that gain is counted. One that runs out of steps may have up to 50 meV left. The size correction (after Kumagai and Oba) uses a static permittivity of 10.4 to 10.7 by axis.", "A limit is the Fermi level at which the first of these native defects costs nothing, and says nothing of whether a dopant dissolves or is shallow.", "The remaining notes are on the crystal's structure and ground state.", "The gap in r²SCAN is typically 20 to 30% too narrow, by our tests."], "structure": {"cell": {"a": 8.232, "b": 8.232, "c": 6.594, "beta": 127.78}, "sites": [["Mg", "4a", 0, 0.1317, 0], ["Si", "4a", 0.0118, 0.3802, 0.4996], ["As", "4a", 0.1519, 0.1429, 0.7494], ["P", "4a", 0.1127, 0.3969, 0.2502]], "relaxed_in": "r²SCAN", "starting_structure": "a calculated one from the Open Quantum Materials Database"}, "values": {"host_band_gap_eV": 1.86, "p_type_limit_above_valence_band_eV": 0.19, "n_type_limit_below_conduction_band_eV": -0.13, "growth_for_these_limits": "the best for each doping"}, "ground_state": {"method": "r²SCAN", "program": "our DFT code", "energy_above_hull_meV_per_atom": 2, "magnetic_order": "none"}, "notes_on_the_results": {"notes": ["Aligned by the mean electrostatic potential, HSE06's valence-band top lies 0.26 eV below r²SCAN's, and its conduction-band bottom 0.07 eV above r²SCAN's, whose gap is 1.53 eV with the supercell's settings. The chemical potentials are bounded by the crystal's competing phases, calculated in our DFT code with r²SCAN at 0 K. Any lower form of its own formula is ignored. These energies put the crystal 2 meV per atom above its competing phases of other formulas, which is within the functional's error, so it is taken as level with them, which narrows the chemical potentials' range or fixes them.", "p-type limit: 0.19 eV, counted from the valence-band top into the gap. With the Fermi level there, Si on Mg (2+) costs nothing. By HSE06's edges that is too near the edge to tell whether p-type doping is hindered. This is with chemical potentials, counted from the elements at 0 K, of −1.28 eV for Mg, −0.28 eV for Si, −0.06 eV for As and −0.27 eV for P, in equilibrium with solid MgSiAs₂ from the Materials Project, solid MgSiP₂ from the Materials Project, solid Mg₃As₂ from the Materials Project and solid MgAs₄ from the Materials Project.", "In that growth, with the Fermi level at the valence-band top, the formation energies, in the order in which the donors would pin it, are −0.38 eV for Si on Mg (2+), 0.14 eV for P on Si (+), 0.18 eV for As on Si (+), 0.59 eV for As on Mg (3+), 0.49 eV for interstitial Mg (2+), 0.51 eV for As on Mg (2+, spin 1/2), 1.03 eV for P on Mg (3+), 1.63 eV for interstitial As (3+), 1.14 eV for P on Mg (2+, spin 1/2), 1.72 eV for the P vacancy (3+), 2.30 eV for interstitial Si (4+), 1.80 eV for the As vacancy (3+), 1.96 eV for interstitial P (3+), 2.06 eV for interstitial Si (3+, spin 1/2), 1.46 eV for interstitial As (2+, spin 1/2), 3.84 eV for Mg on P (5+), 3.22 eV for Mg on As (4+, spin 1/2), 2.41 eV for Mg on P (3+), 2.46 eV for Mg on As (3+), 4.17 eV for Mg on As (5+), 0.84 eV for Si on Mg (+, spin 1/2), 0.85 eV for As on Mg (+), 1.73 eV for interstitial P (2+, spin 1/2), 1.92 eV for the P vacancy (2+, spin 1/2), 1.96 eV for the As vacancy (2+, spin 1/2), 2.55 eV for Mg on As (2+, spin 1/2), 2.58 eV for Mg on P (2+, spin 1/2), 1.64 eV for P on Mg (+), 1.70 eV for interstitial As (+), 1.91 eV for interstitial P (+), 2.04 eV for the P vacancy (+), 2.18 eV for interstitial Mg (+, spin 1/2), 2.19 eV for the As vacancy (+), 3.00 eV for Mg on As (+) and 3.07 eV for Mg on P (+). Where a defect costs more at a greater charge, by these energies it never takes that charge with the Fermi level in the gap. For Mg on P (4+) there is only a rough estimate from PBEsol, by which it would pin the Fermi level later. Si on Mg (2+) has 2 P at 2.36 Å and 2 As at 2.46 Å, where Mg had 2 P at 2.55 Å and 2 As at 2.62 Å.", "n-type limit: −0.13 eV, counted from the conduction-band bottom into the gap, and so inside the band. Only with the Fermi level there would Mg on Si (2−) cost nothing. By HSE06's edges that is too near the edge to tell whether n-type doping is hindered. This is with chemical potentials, counted from the elements at 0 K, of −1.35 eV for Mg, −0.16 eV for Si, −0.09 eV for As and −0.30 eV for P, in equilibrium with solid MgSiAs₂ from the Materials Project, solid MgSiP₂ from the Materials Project, solid SiAs (structure by analogy) and solid SiAs₂ from the Materials Project. The limit depends on how stable solid SiAs really is, for which only a predicted structure was used.", "In that growth, with the Fermi level at the conduction-band bottom, the formation energies, in the order in which the acceptors would pin it, are 0.26 eV for Mg on Si (2−), 0.35 eV for the Mg vacancy (2−), 2.81 eV for the Si vacancy (4−), 2.62 eV for the Si vacancy (3−, spin 1/2), 1.17 eV for Si on As (−), 1.22 eV for the Mg vacancy (−, spin 1/2), 3.67 eV for the P vacancy (3−), 1.23 eV for Si on P (−), 5.11 eV for the P vacancy (4−, spin 1/2), 3.87 eV for the As vacancy (3−), 2.87 eV for the P vacancy (2−, spin 1/2), 4.52 eV for interstitial P (3−), 3.13 eV for the As vacancy (2−, spin 1/2), 1.57 eV for Mg on Si (−, spin 1/2), 4.87 eV for interstitial As (3−), 6.73 eV for Mg on P (4−, spin 1/2), 1.78 eV for interstitial P (−), 5.44 eV for Mg on P (3−), 6.32 eV for Mg on As (3−), 2.11 eV for interstitial As (−), 2.35 eV for the P vacancy (−), 2.37 eV for the As vacancy (−), 4.90 eV for Mg on P (2−, spin 1/2), 5.25 eV for Mg on As (2−, spin 1/2), 4.64 eV for Mg on P (−) and 4.68 eV for Mg on As (−). Where a defect costs more at a greater charge, by these energies it never takes that charge with the Fermi level in the gap. Mg on Si (2−) has 2 P at 2.47 Å and 2 As at 2.54 Å, where Si had 2 P at 2.26 Å and 2 As at 2.35 Å.", "Interstitial P (2−) and interstitial As (2−) are left out, since each doesn't hold that charge here, and gives electrons to the conduction band or to distant atoms. Whether a defect holds a charge was tested only in PBEsol or r²SCAN, so a state that is left out might be held with the Fermi level between r²SCAN's band edge and HSE06's. The n-type limit lies beyond r²SCAN's own band edge, so such a state could pin the Fermi level sooner. A hole or an electron in a wide orbital that is made of a band's own states is taken to move with that band's edge from r²SCAN to HSE06. The formation energies above include that change, which is 0.07 eV for interstitial Mg (+, spin 1/2), 0.07 eV for the P vacancy (4−, spin 1/2), 0.07 eV for the As vacancy (2−, spin 1/2), 0.07 eV for Mg on P (4−, spin 1/2), 0.14 eV for Mg on As (3−), 0.07 eV for Mg on As (2−, spin 1/2) and 0.26 eV for Mg on Si (−, spin 1/2)."]}, "run_times": {"this_property": ["Our DFT code, r²SCAN single point (8 atoms, 60 k-points): 7 s on 4 vCPUs (AMD EPYC).", "Our DFT code, HSE06 single point with band energies (8 atoms, 60 k-points, bands at 4 k-points): 65 s on 16 vCPUs (AMD EPYC).", "Our DFT code, r²SCAN single point with band energies (8 atoms, 5×5×5 k-mesh, bands at 4 k-points): 13 s on 4 vCPUs (AMD EPYC).", "Our DFT code, r²SCAN DFPT Γ-point phonons, permittivity and Born charges with their ground state (8 atoms, 80 k-points, further k-points of its own for the field's response): 46 s on 16 vCPUs (AMD EPYC).", "pydefect, finite-size charge corrections, 184 runs: 1 to 4 s each on 4 vCPUs, summing to 6.6 min.", "Its runs, timed or not, include those on the perfect crystal, and any on an element, but not those behind its hull of competing phases."]}}